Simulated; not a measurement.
{"material": "amorphous Ti₀.₉Ca₀.₁O₁.₉ on GaN", "family": "amorphous insulators on GaN and silicon carbide", "design": {"channel": "GaN", "host": "Ti", "guest": "Ca", "share": 0.1, "nitrogen": 0}, "what": "one cell of amorphous Ti₀.₉Ca₀.₁O₁.₉", "formula": "Ca4Ti33O70", "method": "Quenched from the melt with the learned potential PET-MAD, which also gave the vibrations, and relaxed with its cell in r²SCAN (our DFT code). The gap with vibrations is from one snapshot, so its difference from the gap at rest is noisy. A gap is at Γ. It passes over one filled level for every 20 anions, and up to as many empty ones that are spread over fewer than ten atoms. The number of empty levels that are passed over is 1 in r²SCAN, 1 in HSE06, and in dielectric-dependent PBE0 1 at rest and 4 in the snapshot. So those four gaps may not all end on the same level. With 1 empty level passed over in each, and the same filled ones, the gaps would be 3.44, 4.63, 5.33 and 4.91 eV. Our DFT code is version 0.2.0, and VASP is version 6.6.1, in our patched build r10. PET-MAD gives forces in two ways, as the gradient of its energy and by a quicker direct prediction, which needn't agree with it. This cell was quenched with the gradient, and the glasses in the method's own check against measurements with the direct forces. The optical permittivity is from r²SCAN in VASP.", "check_against_measurements": {"summary": "Barriers for holes were compared with 18 photoemission values from three groups, mostly of simple oxides on GaN. A change of insulator within one group's values was 0.63 eV off, against 1.03 eV for predicting no change, but among the metal oxides alone it was hardly better than predicting no change. Barriers for electrons failed the same check (1.6 eV off, no better than no change), and oxynitrides, the interface's own dipole and the other properties are unchecked.", "properties": {"barrier for holes": {"bar": "missed, with an error in a change of 0.63 eV, where 0.5 was allowed and predicting no change gives 1.03", "least_change_taken_as_resolved": "0.65 eV"}}, "failed": {"barrier for electrons": "an error in a change of 1.63 eV, against a bar of 0.50 and 1.60 for predicting no change"}}, "known_limit": "Against 12 measured cases on GaN and SiC, ten of this method's conduction edges were within about 0.8 eV, as often high as low. MgO's was about 3 eV too low, and that of an oxide of Al and Ti 1.5 eV too high. So a change in the barrier for electrons between insulators was no better than predicting none.", "caveats": ["By our own rule, a cell is partly crystallised if its cations' strongest Bragg peak is over half a perfect crystal's. Glassy ones have 0.15 to 0.4 of it, and some lie between.", "The hybrid's gaps of these glasses can miss those of real films by about 2 eV either way. Silica's is 9.9 eV against a measured 8.9 (Afanas'ev and Stesmans, 2000), and MgO's barriers on GaN are 2.3 eV for holes and 0.1 for electrons, against a measured 1.2 and 2.8 (Supardan and colleagues, 2019)."], "quench_ps": 13.8, "partly_crystallised": false, "density_g_cm3": 3.115, "optical_permittivity_zz": 4.122, "gap_ev": {"r2scan": 3.435, "hse06": 4.631, "dielectric_dependent_pbe0": 5.328, "dielectric_dependent_pbe0_with_vibrations": 5.107}, "cations": {"Ca": {"anions_around": 6.25, "median_bond_angstrom": 2.458}, "Ti": {"anions_around": 5.091, "median_bond_angstrom": 1.895}}, "largest_force_left_ev_angstrom": 0.047, "structure_from_learned_potential": {"lattice_angstrom": [[11.529, 0.0, 0.0], [0.0, 11.529, 0.0], [0.0, 0.0, 11.529]], "sites_fractional": [["Ti", 0.798, 0.6806, 0.8084], ["Ca", 0.2175, 0.7604, 0.1284], ["Ti", 0.7235, 0.962, 0.5707], ["O", 0.0586, 0.6985, 0.5205], ["Ti", 0.413, 0.8337, 0.9487], ["O", 0.299, 0.9206, 0.9904], ["Ti", 0.3422, 0.5152, 0.3122], ["O", 0.7637, 0.3583, 0.9852], ["O", 0.6052, 0.6492, 0.3964], ["O", 0.7605, 0.5161, 0.7996], ["O", 0.0819, 0.3792, 0.1437], ["Ti", 0.089, 0.0259, 0.2628], ["O", 0.9734, 0.503, 0.3444], ["O", 0.1164, 0.0348, 0.4258], ["O", 0.4053, 0.7124, 0.0577], ["O", 0.0238, 0.0175, 0.8507], ["O", 0.8732, 0.2799, 0.1879], ["O", 0.9129, 0.6445, 0.9382], ["Ca", 0.7694, 0.1881, 0.8606], ["Ti", 0.0797, 0.321, 0.8778], ["Ca", 0.2831, 0.7121, 0.6629], ["Ti", 0.8543, 0.4292, 0.4234], ["O", 0.7901, 0.7687, 0.2024], ["O", 0.3597, 0.0845, 0.4546], ["Ti", 0.8178, 0.198, 0.5726], ["O", 0.3608, 0.6657, 0.362], ["O", 0.4845, 0.7089, 0.5803], ["Ti", 0.5668, 0.7738, 0.7283], ["Ti", 0.4554, 0.5601, 0.0558], ["O", 0.2182, 0.542, 0.602], ["O", 0.5359, 0.4795, 0.6069], ["Ti", 0.1051, 0.5427, 0.5083], ["O", 0.2512, 0.5288, 0.1689], ["O", 0.4121, 0.3894, 0.3723], ["O", 0.7507, 0.0793, 0.6743], ["O", 0.1878, 0.4969, 0.3701], ["Ti", 0.7595, 0.3888, 0.1615], ["O", 0.4716, 0.5002, 0.202], ["Ti", 0.6675, 0.4365, 0.9001], ["Ti", 0.6315, 0.5874, 0.5466], ["O", 0.5933, 0.547, 0.9864], ["O", 0.4165, 0.7719, 0.7976], ["O", 0.2389, 0.0579, 0.6624], ["O", 0.9849, 0.4497, 0.5631], ["Ti", 0.0019, 0.2286, 0.1204], ["Ti", 0.4818, 0.3235, 0.2367], ["O", 0.8351, 0.3041, 0.6944], ["O", 0.7426, 0.433, 0.3142], ["O", 0.5443, 0.9165, 0.9579], ["O", 0.614, 0.3274, 0.1522], ["Ti", 0.6709, 0.7709, 0.3186], ["O", 0.5253, 0.8581, 0.3193], ["O", 0.1508, 0.6909, 0.9683], ["O", 0.202, 0.2567, 0.9786], ["O", 0.9688, 0.243, 0.964], ["O", 0.9944, 0.448, 0.8031], ["O", 0.6076, 0.3253, 0.8016], ["O", 0.8862, 0.8259, 0.8035], ["O", 0.6525, 0.2483, 0.5411], ["O", 0.9016, 0.6362, 0.6863], ["Ti", 0.0704, 0.6081, 0.8796], ["O", 0.3208, 0.8527, 0.5067], ["O", 0.6638, 0.7445, 0.8565], ["Ti", 0.8879, 0.4603, 0.6897], ["Ti", 0.8943, 0.6711, 0.1038], ["Ti", 0.0879, 0.0774, 0.7158], ["O", 0.7864, 0.0056, 0.9631], ["O", 0.1335, 0.1654, 0.2018], ["O", 0.709, 0.9957, 0.2045], ["O", 0.1055, 0.7069, 0.7518], ["O", 0.7248, 0.848, 0.4288], ["O", 0.4467, 0.2394, 0.6153], ["Ti", 0.8661, 0.9319, 0.1912], ["Ti", 0.4413, 0.7715, 0.4405], ["Ti", 0.0877, 0.5064, 0.2355], ["Ti", 0.964, 0.9843, 0.5], ["O", 0.197, 0.9392, 0.2086], ["O", 0.5308, 0.1848, 0.3267], ["O", 0.1518, 0.4653, 0.9355], ["O", 0.8214, 0.058, 0.4677], ["O", 0.1078, 0.2296, 0.7571], ["O", 0.9534, 0.9256, 0.3216], ["O", 0.6883, 0.6842, 0.6567], ["O", 0.7648, 0.4973, 0.5436], ["O", 0.6074, 0.1506, 0.9693], ["Ti", 0.9975, 0.7676, 0.6475], ["Ti", 0.248, 0.9991, 0.5193], ["Ca", 0.2986, 0.0965, 0.0925], ["Ti", 0.6285, 0.0239, 0.0347], ["O", 0.0789, 0.9169, 0.6147], ["O", 0.3576, 0.2901, 0.1495], ["O", 0.9364, 0.8478, 0.063], ["O", 0.8715, 0.8766, 0.58], ["O", 0.8194, 0.5409, 0.1269], ["O", 0.975, 0.1137, 0.6054], ["Ti", 0.5017, 0.1581, 0.4854], ["Ti", 0.566, 0.3299, 0.6484], ["O", 0.8755, 0.2785, 0.4486], ["O", 0.3748, 0.4548, 0.9757], ["Ti", 0.2493, 0.3903, 0.0492], ["O", 0.4939, 0.0375, 0.1588], ["Ti", 0.915, 0.9262, 0.9196], ["Ti", 0.5726, 0.0219, 0.288], ["O", 0.5877, 0.0265, 0.4716], ["O", 0.9556, 0.0594, 0.1481], ["O", 0.6051, 0.907, 0.6697], ["O", 0.036, 0.6475, 0.1721]]}, "structure_after_r2scan": {"lattice_angstrom": [[11.421, 0.323, -0.049], [0.323, 11.544, 0.006], [-0.049, 0.006, 11.574]], "sites_fractional": [["Ti", 0.7915, 0.6784, 0.8085], ["Ca", 0.2074, 0.7586, 0.1254], ["Ti", 0.7193, 0.9676, 0.5726], ["O", 0.0498, 0.6927, 0.52], ["Ti", 0.407, 0.8363, 0.9467], ["O", 0.2885, 0.9238, 0.989], ["Ti", 0.3436, 0.5164, 0.3134], ["O", 0.7675, 0.3571, 0.9846], ["O", 0.6062, 0.6583, 0.3984], ["O", 0.7591, 0.5157, 0.7979], ["O", 0.0888, 0.3761, 0.1434], ["Ti", 0.0907, 0.0231, 0.2664], ["O", 0.9701, 0.4919, 0.3412], ["O", 0.113, 0.0343, 0.4299], ["O", 0.3955, 0.7114, 0.0509], ["O", 0.0196, 0.0067, 0.8497], ["O", 0.8801, 0.2844, 0.1929], ["O", 0.906, 0.6406, 0.9393], ["Ca", 0.7672, 0.1834, 0.8637], ["Ti", 0.0863, 0.3112, 0.8796], ["Ca", 0.275, 0.7302, 0.6515], ["Ti", 0.8531, 0.4249, 0.4209], ["O", 0.7907, 0.774, 0.1968], ["O", 0.3573, 0.1068, 0.4459], ["Ti", 0.8164, 0.1981, 0.5746], ["O", 0.3608, 0.6683, 0.3583], ["O", 0.4812, 0.7145, 0.5772], ["Ti", 0.5596, 0.7811, 0.7222], ["Ti", 0.4535, 0.5594, 0.0559], ["O", 0.2267, 0.5471, 0.6029], ["O", 0.5374, 0.4873, 0.6104], ["Ti", 0.1097, 0.5396, 0.5133], ["O", 0.2507, 0.5254, 0.17], ["O", 0.4179, 0.389, 0.3735], ["O", 0.7466, 0.0823, 0.6762], ["O", 0.1885, 0.5019, 0.3716], ["Ti", 0.7609, 0.3918, 0.161], ["O", 0.4737, 0.5012, 0.2035], ["Ti", 0.669, 0.4379, 0.8983], ["Ti", 0.6309, 0.5915, 0.5484], ["O", 0.5944, 0.5477, 0.9901], ["O", 0.4085, 0.7854, 0.7915], ["O", 0.2409, 0.0428, 0.6587], ["O", 0.9919, 0.4442, 0.5643], ["Ti", 0.0094, 0.2293, 0.1231], ["Ti", 0.4891, 0.3257, 0.2334], ["O", 0.8363, 0.3022, 0.6947], ["O", 0.7368, 0.4346, 0.314], ["O", 0.536, 0.9173, 0.9672], ["O", 0.6202, 0.3245, 0.1481], ["Ti", 0.6775, 0.7736, 0.3181], ["O", 0.5295, 0.8614, 0.3148], ["O", 0.1376, 0.6855, 0.9693], ["O", 0.2122, 0.2529, 0.9808], ["O", 0.9778, 0.2398, 0.9673], ["O", 0.9966, 0.4385, 0.8033], ["O", 0.6076, 0.3269, 0.8036], ["O", 0.8786, 0.8207, 0.8048], ["O", 0.6493, 0.2553, 0.5426], ["O", 0.9037, 0.6298, 0.6919], ["Ti", 0.0669, 0.6031, 0.8762], ["O", 0.3264, 0.8651, 0.4902], ["O", 0.6524, 0.7446, 0.8537], ["Ti", 0.8914, 0.4548, 0.688], ["Ti", 0.8912, 0.6692, 0.1029], ["Ti", 0.0884, 0.063, 0.7174], ["O", 0.7863, 0.9987, 0.9697], ["O", 0.1392, 0.1595, 0.2052], ["O", 0.7131, 0.0032, 0.2046], ["O", 0.1057, 0.703, 0.752], ["O", 0.729, 0.8547, 0.4242], ["O", 0.4408, 0.2527, 0.612], ["Ti", 0.8724, 0.935, 0.1881], ["Ti", 0.4469, 0.7703, 0.4303], ["Ti", 0.0873, 0.5027, 0.2377], ["Ti", 0.9635, 0.9779, 0.5029], ["O", 0.2014, 0.9314, 0.217], ["O", 0.5415, 0.1903, 0.3248], ["O", 0.1521, 0.4606, 0.9351], ["O", 0.8192, 0.058, 0.4699], ["O", 0.1095, 0.2124, 0.7627], ["O", 0.9568, 0.9237, 0.3214], ["O", 0.688, 0.6883, 0.6551], ["O", 0.7679, 0.4989, 0.5423], ["O", 0.6028, 0.1481, 0.9684], ["Ti", 0.9908, 0.7619, 0.65], ["Ti", 0.2575, 0.0122, 0.509], ["Ca", 0.3028, 0.0961, 0.094], ["Ti", 0.6245, 0.0226, 0.0378], ["O", 0.0756, 0.9044, 0.6187], ["O", 0.3636, 0.2901, 0.1505], ["O", 0.9468, 0.8445, 0.0654], ["O", 0.8668, 0.8764, 0.5837], ["O", 0.8193, 0.5414, 0.1293], ["O", 0.9733, 0.1059, 0.6092], ["Ti", 0.4986, 0.1736, 0.4817], ["Ti", 0.5608, 0.3359, 0.6514], ["O", 0.8761, 0.2743, 0.4517], ["O", 0.3771, 0.4548, 0.9766], ["Ti", 0.253, 0.3904, 0.0494], ["O", 0.4948, 0.0424, 0.1629], ["Ti", 0.9159, 0.9168, 0.9202], ["Ti", 0.5779, 0.0267, 0.2908], ["O", 0.5837, 0.0348, 0.4723], ["O", 0.959, 0.0604, 0.1492], ["O", 0.5993, 0.9131, 0.6665], ["O", 0.0328, 0.6441, 0.1764]]}, "run_times": ["r²SCAN and HSE06 on the channel's crystal in our DFT code (4 atoms): 11 s on 16 vCPUs (Intel Xeon).", "melt and quench of the insulator on the channel with PET-MAD, 10 runs (287 atoms): 1,204 to 1,695 s each on 16 vCPUs (AMD EPYC).", "r²SCAN relaxation of the stack in our DFT code, 10 runs (377 atoms): 394 to 1,107 s each on 16 vCPUs (Intel Xeon).", "melt, quench and vibrations of the glass with PET-MAD, on its energy's gradient, 6 runs (107 atoms): 3,838 to 4,929 s each on 4 vCPUs (AMD EPYC).", "r²SCAN relaxation of the glass in our DFT code, 6 runs (107 atoms): 153 to 677 s each on 16 vCPUs (AMD EPYC, Intel Xeon).", "levels of the glass in our DFT code, once with HSE06 and twice with dielectric-dependent PBE0, 6 runs (107 atoms): 368 to 1,135 s each on 16 vCPUs (AMD EPYC, Intel Xeon)."]}